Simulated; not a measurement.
{"formula": "Mo6SbS8", "space_group": "R-3", "property": "dilute substitutional solute", "of": {"solute": "Al"}, "method": {"name": "r²SCAN supercell, relaxed in a fixed cell and corrected for its strain", "program": "dft", "known_error": "In pure non-magnetic metals, plain r²SCAN missed 22 measured heats of solution by 0.13 eV on average and up to 0.5, 32 changes of volume by 0.6 Å³ and up to 3.8, with transition metals' the worst, and 18 bindings with a vacancy by 0.07 eV and up to 0.2, and all three heats at saturation were 0.3 to 0.7 eV too high; no compound was checked."}, "notes": ["One atom of Al took the place of one of Sb or Mo or S in a supercell of 60 atoms that repeats every 11.2 Å, and the atoms were relaxed in the fixed cell. Each of four unlike sites was calculated.", "An element's sites are numbered in the order in which the structure lists them.", "The values leave out spin–orbit coupling."], "values": {"heat_of_solution_from_its_element_eV": null, "heat_of_solution_at_saturation_eV": null, "change_of_volume_Å3_per_solute_atom": null}, "structure": {"cell": {"a": 9.249, "c": 11.221}, "sites": [["Mo", "18f", 0.0159, 0.1738, 0.4011], ["Sb", "3a", 0, 0, 0], ["S", "6c", 0, 0, 0.2374], ["S", "18f", 0.0053, 0.3804, 0.2528]], "relaxed_in": "r²SCAN", "starting_structure": "a calculated one from the Materials Project"}, "ground_state": {"method": "r²SCAN", "program": "dft", "energy_above_hull_meV_per_atom": 88, "magnetic_order": "none"}, "notes_on_the_results": {"notes": ["With the Al on Sb, a check fails. The crystal itself has a lower form, into which the defect lets it relax. With the atom put back, the supercell of 60 atoms relaxes to 3 meV per atom under the crystal, or 0.20 eV in all. There Sb has moved furthest, by 0.44 Å, and to within 0.1 Å the space group is P1. In a metal, so small a gain may come from the sampling of k-points. So the numbers below are only as calculated, and none counts as a value.", "Its heat of solution on Sb is −1.64 eV, counted from fcc Al (space group Fm-3m), so dissolving it gives off heat. By these energies the host lies above a mixture of other phases, and so can't grow in equilibrium. The conditions that those would set stand in for its growth, with a chemical potential, counted from the element at 0 K, of −0.11 eV for Sb. The heat would be 0.61 eV on Mo, 0.69 eV on S1 and 1.33 eV on S2. At saturation the heat on Sb is −0.36 eV, with chemical potentials, counted from the elements at 0 K, of −1.28 eV for Al and −0.11 eV for Sb, in equilibrium with elemental Mo, solid MoS₂ from the Materials Project, solid Mo₂SbS₂ from the Materials Project and solid AlMo₄S₈ from the Materials Project. With little or no cost even then, it may dissolve far beyond the dilute limit, or form a compound that isn't listed. The host lies 88 meV per atom above its competing phases of other formulas, and is taken as level with them for the chemical potentials, which is a convention: setting them by the host and some of those phases could move a heat by many times that much.", "With the Al on Sb, relaxing moves the nearest atoms: 8 S by between 0.10 Å inwards and 0.09 Å outwards. The Al ends 2.13 Å off the site, and as nearest neighbours has 5 S at 2.29 to 2.69 Å. By the cell's stress and the host's bulk modulus, each atom of Al would shrink the crystal by 0.7 Å³, or 4% of a mean atom's volume. One Sb lies 6.5 Å away, about as far as the supercell reaches, yet its bond to one S, which is 5.5 Å from the defect, goes from 3.36 to 3.49 Å. So the distortion may be that of the defect and its copies together, and a lone one's may differ. The solute is set against the supercell relaxed without it, which lies 0.20 eV under the undistorted crystal. This state has no moments, and no run started with one on the solute.", "On Mo the Al would change the volume by +1.1 Å³, and has 5 S at 2.26 to 2.67 Å and 4 Mo at 2.85 to 3.07 Å.", "With the Al on S1 or S2, a check fails. The crystal itself has a lower form, into which the defect lets it relax. With the atom put back, the supercell of 60 atoms relaxes to 3 meV per atom under the crystal, or 0.20 eV in all. There Sb has moved furthest, by 0.44 Å, and to within 0.1 Å the space group is P1. In a metal, so small a gain may come from the sampling of k-points. That bears only on a much dearer site's figure.", "No site between the atoms was calculated. Each cell was relaxed again after the Al had been pushed 0.3 Å off its place, so that no symmetry could hold it. That lowered the cell's energy by 1.38 eV for the lone Al on Sb and 1.21 eV for the lone Al on S1, and the results above are for those forms. A lower form may still have been missed. Zero-point motion and the entropy of vibrations are left out."]}, "run_times": {"this_property": ["Choice of a supercell: 2 s on 16 vCPUs (AMD EPYC).", "r²SCAN single point, 20 runs: from 10 s (15 atoms, 500 k-points) to 6.6 min (60 atoms, 5×5×5 k-mesh) on 16 vCPUs, summing to 54 min.", "r²SCAN relaxation in a fixed cell, 14 runs (60 atoms, 3×3×3 k-mesh): from 22 s (5 steps) to 4.3 min (11 steps) on 16 vCPUs, summing to 28 min.", "Together these used 22 vCPU-hours.", "Its runs, timed or not, include those on the perfect crystal, but not any shared ones behind its elements' energies and its competing phases."]}}